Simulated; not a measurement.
{"fragment": "H2O", "formula": "H2O", "covered_by": "O*, 8 in the cell, or 7.9 a nm²", "face": "Rh(111)", "about": "Part of a network of reactions for the thermal atomic layer deposition of Rh on itself. The slab was cut from the crystal at rev-vdW-DF2's lattice (a = 3.811 Å), and is 6.6 Å thick, with its lowest 50% of atoms held. In rev-vdW-DF2's tests of this slab with Cl, CO and an adatom, a finer k-mesh than the energies' moved an energy of adsorption by up to 0.01 eV (0.6%), a wider cell (where the site was the same) by 0.04 eV (2.1%), and more held layers by 0.06 eV (3.0%), where the percentages are of those energies' mean size. The clean slab has no moment in rev-vdW-DF2, but r²SCAN+rVV10 has a magnetic state that is 3 meV an atom lower, which isn't used.", "method": "Plane-wave PAW DFT in our DFT code. rev-vdW-DF2 made the structures and vibrations, from starts that learned potentials proposed, and r²SCAN+rVV10, optB88-vdW and RPBE are single points on those structures. optB88-vdW is close kin to rev-vdW-DF2, so their agreement shows little. RPBE has no dispersion, so it binds large fragments too weakly, to the slab and to each other. A star marks what is adsorbed. Energies are electronic, with no zero-point energy unless they say so. PET-MAD ran with D3 dispersion. The slab is Rh64, with its lowest 32 atoms held, in a cell of 1.01 nm² by 22.5 Å, with a dipole correction. Its k-mesh is 2×2 shifted for structures and 3×3 shifted for energies, which are extrapolated from a Gaussian smearing of 0.2 eV. Each energy had a search for lower electronic states. rev-vdW-DF2's also tested for a magnet, and the other methods have spin only where it found one. In a bond or a structure the slab's atoms are marked (s) and the layer's (l), and z is from the slab's highest atom under the layer alone. Atoms count as bonded within 1.22 times the sum of their covalent radii plus 0.1 Å, and hollows of different stacking aren't told apart. Wavenumbers are with the slab held still, so by the reduced mass the stretch of a bond to one of its atoms is too low, by up to about half where that atom is much the lighter. The layer is held still too, so the stretch of a heavy atom's bond to one of its light atoms can be several times too low. The layer's copies are spectators, and whatever the equation names is added to them. Every structure has that same count, which stay whole on the slab but are arranged anew, and its energy is taken against the layer alone, as its own search arranged it, which needn't be the lowest way. What is added can squeeze the spectators into the rest of a small cell, which can cost more than on a wide face at this coverage. Only a metal atom that is added, bare or in a complex, may bond to spectators, and not if one of its ligands is their like. Any other bond to one counts as another species, and so as another step. Whether such a layer would form, or last at a process's temperature, isn't tested here.", "the_layer_alone_in_rev-vdW-DF2": {"copies_by_their_bonds": {"O to 3 Rh": 8}}, "known_errors": ["Against 9 binding energies of H, O and small molecules on Ru, Rh and Ir, derived from measurements, the mean absolute error was 0.33 eV (29% of the mean size) in rev-vdW-DF2, 0.49 (43%) in r²SCAN+rVV10, 0.33 (29%) in optB88-vdW and 0.29 (25%) in RPBE. In rev-vdW-DF2, all of them were too strong. RPBE's error is mostly that of NH₃ and two alkanes, which it binds too weakly or not at all. In rev-vdW-DF2, 7 differences between them of over 0.2 eV (0.61 on average) were 25% off, and 100% had the right sign. So rev-vdW-DF2 missed our pass mark (0.2 eV and 25%, with differences under 50% off and 85% right in sign). Trends between faces are barely tested. No measured case had a halogen, a precursor or a large ligand, or was on Mo or a compound.", "That check is of clean faces. Among spectators only two values were checked, water's binding among O on Ru and CO's barrier to burning among O on Rh (with 0.44 of a layer, against the measured 0.5), and the mean absolute error was 0.18 eV (20% of the mean size) in rev-vdW-DF2, 0.33 (37%) in r²SCAN+rVV10, 0.18 (21%) in optB88-vdW and 0.27 (30%) in RPBE. These are too few for a pass.", "A lower arrangement may exist. A fragment that is no step's reactant has seldom had such a start.", "Of 161 random states and tops on covered faces, a search twice as long from another seed found one lower by over 0.1 eV for 29 (18%), by 1.12 eV at most, and only a higher one for 25. It found one for 1 of the 2 that had none.", "In 14 random cases with no spin in the narrower cells, VASP's r²SCAN+rVV10 gave the saddles' heights over their two ends within 0.008 eV of this program's on average (1.0% of their mean size), and 0.04 eV at worst."], "search": "The learned potential PET-MAD relaxed 56 starts, and then 32 changes to the lowest. Another learned potential relaxed the lowest again. DFT relaxed 4 of the proposed structures.", "reaction": "H2O(g) → H2O*", "its_energy_eV": {"covered": {"rev-vdW-DF2": -0.44, "r²SCAN+rVV10": -0.6, "optB88-vdW": -0.48, "RPBE": 0.04, "range": "0.64 eV, 164% of their mean size (0.16 eV without RPBE)", "signs": "differ, but only by RPBE's"}, "clean": {"rev-vdW-DF2": -0.5, "r²SCAN+rVV10": -0.64, "optB88-vdW": -0.51, "RPBE": -0.08}}, "rise_from_the_clean_face_eV": {"rev-vdW-DF2": 0.06, "r²SCAN+rVV10": 0.05, "optB88-vdW": 0.04, "RPBE": 0.11, "range": "0.07 eV, of values near zero (0.02 eV without RPBE)", "signs": "agree"}, "in_rev-vdW-DF2": {"bonded": "O to 1 Rh", "bonded_on_the_clean_face": "O to 1 Rh", "bonds_to_the_slab_Å": {"O1–Rh(s)": [2.22]}, "own_bonds_Å": {"O1–H2": 0.98, "O1–H3": 0.98}, "bader_charge_e": 0.13, "bader_charges_e": {"O1": -1.07, "H2": 0.6, "H3": 0.6}, "work_function_eV": {"the_layer_alone": 6.42, "with_it": 5.87}, "wavenumbers_cm-1": "95 144 260 270 618 674 1551 3507 3596", "to_the_nearest_spectators_Å": ["H3–O(l) 2.27", "H2–O(l) 2.31", "O1–O(l) 3.03"], "structure_Å": "O1 0.00 0.00 2.12; H2 -0.09 -0.94 2.37; H3 -0.85 0.43 2.36; Rh(s) 0.20 0.10 -0.08; O(l) -2.42 1.60 1.22; O(l) 0.18 -2.92 1.22; O(l) -2.52 -1.46 1.27"}, "run_times": ["a search for a fragment's layers with the learned potential PET-MAD (84 atoms): 712 s on 16 vCPUs (AMD EPYC).", "anneals by molecular dynamics, and relaxations with a learned potential, and not DFT (72 atoms): 113 s on one shared H100.", "relaxations with a learned potential, and not DFT, 2 runs (72 to 75 atoms): 1 to 2 s each on one shared H100.", "rev-vdW-DF2 relaxation of a slab in our DFT code, 9 runs (72 to 75 atoms): 29 to 71 s each on 16 vCPUs (AMD EPYC).", "rev-vdW-DF2 single point on a slab in our DFT code, with a search for lower electronic states, 3 runs (72 to 75 atoms): 22 to 222 s each on 16 vCPUs (AMD EPYC).", "a search for a fragment's poses with the learned potential PET-MAD (67 atoms): 63 s on 16 vCPUs (AMD EPYC).", "a search for a fragment's poses among spectators with the learned potential PET-MAD (75 atoms): 100 s on 16 vCPUs (AMD EPYC).", "r²SCAN+rVV10 single point on a slab in our DFT code, with a search for lower electronic states, 2 runs (72 to 75 atoms): 107 to 115 s each on 16 vCPUs (AMD EPYC).", "optB88-vdW single point on a slab in our DFT code, with a search for lower electronic states, 2 runs (72 to 75 atoms): 33 to 43 s each on 16 vCPUs (AMD EPYC).", "RPBE single point on a slab in our DFT code, with a search for lower electronic states, 2 runs (72 to 75 atoms): 29 to 30 s each on 16 vCPUs (AMD EPYC).", "rev-vdW-DF2 force constants of an adsorbate by finite differences in our DFT code (75 atoms): 221 s on 16 vCPUs (AMD EPYC)."]}